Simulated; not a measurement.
{"formula": "Cs2CuMoS4", "space_group": "Fddd", "property": "refractive index and optical absorption", "method": {"name": "r²SCAN+rVV10 by independent particles, moved to HSE06's gap, without excitons, local fields, phonons or spin–orbit coupling", "program": "dft", "known_error": "We have no test on magnets, and in our tests on 54 other crystals with direct gaps over 1.2 eV, it missed the refractive index measured below the gap by 3% on average."}, "notes": ["The onsets share the error of HSE06's gap. In our one test on a magnet of a 4d or 5d metal HSE06's gap was about 2 eV wider than the measured one, and in 44 magnetic insulators of 3d metals it missed by 0.7 eV on average.", "The remaining notes are on the crystal's structure and ground state.", "r²SCAN+rVV10 can choose the wrong magnetic order, or give one to a crystal that really has none."], "caution": "Some of these results are doubtful; see the notes after them.", "values": {"refractive_index_at_long_wavelengths": 2.29, "electronic_permittivity": 5.23, "refractive_index_at_589_nm": 2.3, "refractive_index_at_589_nm_by_polarisation": {"along a": 2.88, "along b": 2.09, "along c": 1.86}, "birefringence_at_long_wavelengths": 0.179, "birefringence_at_589_nm": 1.078, "abbe_number": null, "onset_of_direct_absorption_at_1_per_μm_eV": 1.25, "onset_above_band_gap_eV": 0.17, "onset_of_direct_absorption_at_10_per_μm_eV": 2.16, "direct_absorption_at_589_nm_per_μm": 9.0, "efficiency_of_an_ideal_solar_cell_0.5_μm_thick_by_direct_absorption_percent": 21.9}, "structure": {"origin_choice": 2, "cell": {"a": 5.512, "b": 14.066, "c": 24.296}, "sites": [["Cs", "16g", 0.125, 0.125, 0.4467], ["Cu", "8a", 0.125, 0.125, 0.125], ["Mo", "8b", 0.125, 0.125, 0.625], ["S", "32h", 0.1188, 0.2829, 0.9272]], "relaxed_in": "r²SCAN+rVV10", "starting_structure": "a calculated one, made by putting other elements into a structure from the Materials Project or the Crystallography Open Database and relaxing it with the learned potential PET-OMat"}, "ground_state": {"method": "r²SCAN+rVV10", "program": "dft", "energy_above_hull_meV_per_atom": 11, "magnetic_order": "antiferromagnetic"}, "notes_on_the_results": {"notes": ["Every transition is moved up by 0.90 eV, which makes the least direct gap 1.21 eV, as in HSE06. The band gap in HSE06 is 1.08 eV, and without phonons nothing is absorbed between the two.", "The transition across r²SCAN+rVV10's least direct gap is forbidden or nearly so: its Kane energy 2|p|²/m is under 0.01 eV. The first transition at that point whose mean Kane energy is 1 eV or more lies 2.47 eV higher.", "The polarisations' onsets lie close together: their spread, from where one reaches 1 per μm to where all do, is 0.04 eV.", "Up to 8 eV, the mean ε₂, smoothed by 0.1 eV, has 6 peaks, of which the lowest in energy and the most prominent are 0.65 at 1.3 eV, 5.8 at 4.0 eV, 4.9 at 5.3 eV and 5.6 at 6.3 eV.", "Light of 589 nm lies above the direct gap, so the index there is the real part of a complex one, which we haven't tested and which can change fast with the wavelength. The mean index doesn't rise from 656 nm to 486, where it is 2.46 and 2.31, so it has no Abbe number.", "Sunlight (AM1.5G) offers 44.6 mA/cm² above the band gap of 1.08 eV, of which a film 500 nm thick on a mirror, with no reflection at its front, absorbs 30.6 by direct transitions. With only the radiative loss of a perfect absorber with that gap, a film's efficiency would be 21.9%. That is as uncertain as the absorption near the edge.", "The shift exceeds the gap that it corrects, so the strength of the absorption near the edge is uncertain. Where that absorption is strong, the index is uncertain too, even at long wavelengths. In a magnet one shift for all transitions is crude, and those within an ion's own shell, which colour many such crystals, are missing.", "The order of its spins splits polarisations that the given structure makes alike, so the spread of the onsets is unsure, and the birefringence may owe something to that order.", "HSE06 can hold up moments and open a false gap in a compound of a 4d or 5d metal that is really a metal, as many ruthenates and molybdates are.", "The remaining notes are on the crystal's structure and ground state.", "Calculated moments can open a gap as narrow as this crystal's in one that is really a metal, as r²SCAN's do in TaSe₂, though a real gap may also be wider."]}, "run_times": {"this_property": ["HSE06 single point with band energies (32 atoms, 6 k-points, bands at 7 k-points, spin-polarised): 1.8 min on 32 vCPUs (Intel Xeon).", "r²SCAN+rVV10 single point with independent-particle optics (32 atoms, 120 k-points, 335 bands, k·p interpolation between the k-points, spin-polarised): 9.1 min on 16 vCPUs (Intel Xeon).", "r²SCAN+rVV10 single point with independent-particle optics (32 atoms, 120 k-points, 1 k-point for the optics, 61 empty bands, spin-polarised): 8.4 min on 16 vCPUs (AMD EPYC).", "Together these used 5.6 vCPU-hours."]}}